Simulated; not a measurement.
{"formula": "PbMgHgF6", "space_group": "P-31c", "property": "relaxed structure and formation energy", "method": {"name": "r²SCAN", "program": "dft", "known_error": "On oxides and halides in our tests, it missed measured formation enthalpies by 0.07 eV per atom and volumes by 1% on average. Its competing phases and elements may have used any of our builds. Put on one zero, their energies agreed within 0.13 meV per atom in nine of ten, but about one magnetic run in fifty ended in another state."}, "notes": ["A learned potential took the relaxation's first steps, and DFT finished it. No distortion of lower symmetry was looked for, except any that an order of spins or orbitals brings, so the crystal may be unstable against one.", "The values with spin–orbit coupling rest on a further run, with no atom moved. All the others leave it out. In our tests on four compounds of Pb, formation energies lay 0.12 eV per atom below measured enthalpies on average without the coupling, and 0.03 below with it.", "The hull is built from a list of measured and predicted phases of these elements, in the same method. Most of those were relaxed by a learned potential and then loosely by DFT, which in a few left the potential's cell as it was.", "Without spin–orbit coupling, which lowers free atoms of Tl, Pb, Bi and Po, the cohesive energy is too high.", "The formation energy is relative to fcc Pb, hcp Mg, solid Hg and F₂ molecules.", "Our list of phases has no other structure of this formula, so none was compared.", "Without spin–orbit coupling, the gap in r²SCAN of a halide of Tl or Pb is typically about 10% too narrow.", "With spin–orbit coupling a gap in r²SCAN is usually too narrow, so it needn't be nearer the real one than the gap without."], "structure": {"cell": {"a": 5.702, "c": 9.994}, "sites": [["Pb", "2b", 0, 0, 0], ["Mg", "2c", "1/3", "2/3", 0.25], ["Hg", "2d", "2/3", "1/3", 0.25], ["F", "12i", 0.0413, 0.3769, 0.1393]], "relaxed_in": "r²SCAN", "before_relaxation": {"source": "a calculated one from the Alexandria database", "space_group": "P-31c", "cell": {"a": 5.773, "c": 10.199}, "sites": [["Pb", "2b", 0, 0, 0], ["Mg", "2c", "1/3", "2/3", 0.25], ["Hg", "2d", "2/3", "1/3", 0.25], ["F", "12i", 0.0416, 0.375, 0.1395]]}}, "values": {"formation_energy_eV_per_atom": -2.618, "energy_above_hull_meV_per_atom": 55, "cohesive_energy_eV_per_atom": 3.76, "band_gap_eV": 3.33, "gap_is_direct": false, "least_direct_gap_eV": 3.66, "density_g_per_cm3": 6.44, "volume_Å3_per_atom": 15.63, "magnetic_order": "none", "formation_energy_with_spin_orbit_eV_per_atom": -2.568, "band_gap_with_spin_orbit_eV": 3.23, "least_direct_gap_with_spin_orbit_eV": 3.58, "dimensions_of_bonding": 3, "is_polar": false, "nearest_neighbours_Å": {"Mg–F": 1.99, "Hg–F": 2.31, "Pb–F": 2.47}, "neighbours": {"Pb": "6 F at 2.47 Å [PbF₆ octahedron]", "Mg": "6 F at 1.99 Å [MgF₆ octahedron]", "Hg": "6 F at 2.31 Å [HgF₆ octahedron, angles 73 to 99°]", "F": "1 Mg at 1.99 Å, 1 Hg at 2.31 Å and 1 Pb at 2.47 Å"}, "shortest_distances_of_other_pairs_Å": {"Mg–Hg": 3.29}, "lowest_mixture_of_other_formulas": [{"formula": "PbHg4F10", "space_group": "I4/m", "share_of_atoms": 0.417, "formation_energy_eV_per_atom": -1.808, "structure_is_by_analogy": true}, {"formula": "Pb2MgF6", "space_group": "P4_2/ncm", "share_of_atoms": 0.375, "formation_energy_eV_per_atom": -2.988, "structure_is_by_analogy": true}, {"formula": "MgF2", "space_group": "P4_2/mnm", "share_of_atoms": 0.208, "formation_energy_eV_per_atom": -3.835, "structure_is_from": "the Materials Project"}], "energy_above_that_mixture_meV_per_atom": 55}, "notes_on_the_results": {"notes": ["Through its 6 F, Pb shares corners with 6 Mg and 6 Hg. Through its 6 F, Mg shares edges with 3 Hg, and corners with 6 Pb. Through its 6 F, Hg shares edges with 3 Mg, and corners with 6 Pb.", "No moments survive from a start with parallel spins.", "The band gap is indirect, from a point near k = (0.34, 0.33, 0.42) to Γ. The least direct gap lies at Γ. Here k is in the reciprocal axes of the conventional cell."]}, "run_times": {"relaxation_and_ground_state": ["The learned potential PET-MAD, first guess at the structure, which DFT may not use (18 atoms): 15 s on 4 vCPUs (AMD EPYC).", "r²SCAN single point, 3 runs (18 atoms): from 4 s (32 k-points) to 11 s (48 k-points, spin-polarised) on 4 vCPUs (AMD EPYC), summing to 25 s.", "r²SCAN relaxation (18 atoms, 48 k-points, 7 steps): 10 s on 4 vCPUs (AMD EPYC).", "r²SCAN single point with band energies (18 atoms, 48 k-points, bands at 52 k-points): 7 s on 16 vCPUs (Intel Xeon).", "r²SCAN single point with band energies, 2 runs (18 atoms, 48 k-points): 7 s (bands at 15 k-points) and 8 s (bands at 21 k-points) on 4 vCPUs (AMD EPYC).", "r²SCAN+SOC single point with band energies, 2 runs (18 atoms, 32 k-points): 9 s (bands at 11 k-points) and 9 s (with a search for the band edges over many further k-points) on 16 vCPUs (Intel Xeon).", "Together these used 11 vCPU-minutes."]}}